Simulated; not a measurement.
{"formula": "Sr3CuIrO6", "space_group": "C2/c", "property": "refractive index and optical absorption", "method": {"name": "r²SCAN by independent particles, moved to HSE06's gap, without excitons, local fields, phonons or spin–orbit coupling", "program": "dft", "known_error": "We have no test on magnets, and in our tests on 54 other crystals with direct gaps over 1.2 eV, it missed the refractive index measured below the gap by 3% on average."}, "notes": ["Spin–orbit coupling, which is left out, may change the gap and this spectrum.", "The onsets share the error of HSE06's gap. In our tests on 44 magnetic insulators of 3d metals, HSE06 missed the measured gap, mostly an edge of absorption, by 0.7 eV on average, and was usually too wide.", "Coordinates of k are in the reciprocal axes of the conventional cell.", "The remaining notes are on the crystal's structure and ground state.", "The ground state's two gaps alone don't show whether spin–orbit coupling has inverted the bands.", "The magnetic orders were compared without spin–orbit coupling, which is strong on Ir, and can change which is lowest.", "r²SCAN can choose the wrong magnetic order, or give one to a crystal that really has none."], "caution": "Some of these results are doubtful; see the notes after them.", "structure": {"cell": {"a": 9.298, "b": 9.752, "c": 6.696, "beta": 91.3}, "sites": [["Sr", "4e", 0, 0.1034, 0.25], ["Sr", "8f", 0.1858, 0.4239, 0.3762], ["Cu", "4e", 0, 0.6874, 0.25], ["Ir", "4c", 0.25, 0.25, 0], ["O", "8f", 0.057, 0.3412, 0.0351], ["O", "8f", 0.1463, 0.0758, 0.9297], ["O", "8f", 0.2111, 0.3179, 0.7159]], "relaxed_in": "r²SCAN", "starting_structure": "a measured one from the Crystallography Open Database"}, "values": {"refractive_index_at_long_wavelengths": 2.23, "electronic_permittivity": 4.95, "refractive_index_at_589_nm": 2.59, "refractive_index_at_589_nm_by_polarisation": {"along b": 2.17, "at 37° from c": 2.18, "at 38° from a": 3.26}, "birefringence_at_long_wavelengths": 0.303, "birefringence_at_589_nm": 1.086, "abbe_number": null, "onset_of_direct_absorption_at_1_per_μm_eV": 1.66, "onset_above_band_gap_eV": 0.04, "onset_of_direct_absorption_at_10_per_μm_eV": 2.07, "direct_absorption_at_589_nm_per_μm": 12, "efficiency_of_an_ideal_solar_cell_0.5_μm_thick_by_direct_absorption_percent": 28.3}, "ground_state": {"method": "r²SCAN", "program": "dft", "energy_above_hull_meV_per_atom": 0, "magnetic_order": "antiferromagnetic"}, "notes_on_the_results": {"notes": ["Every transition is moved up by 1.28 eV, which makes the least direct gap 1.62 eV, as in HSE06. That is also its band gap.", "The transition across r²SCAN's least direct gap, at the zone-boundary point k = (0, 1, 0), is forbidden or nearly so: its Kane energy 2|p|²/m is under 0.01 eV. No transition at that point up to 3.0 eV higher has a mean Kane energy of 1 eV.", "The polarisations' onsets lie close together: their spread, from where one reaches 1 per μm to where all do, is 0.03 eV.", "Up to 9 eV, the mean ε₂, smoothed, has peaks of 2.8 at 2.4 eV, 2.1 at 4.0 eV, 5.2 at 7.1 eV and 5.4 at 8.1 eV.", "Light of 589 nm lies above the direct gap, so the index there is the real part of a complex one, which we haven't tested and which can change fast with the wavelength. The mean index doesn't rise from 656 nm to 486, where it is 2.41 and 1.68, so it has no Abbe number.", "Sunlight (AM1.5G) offers 24.8 mA/cm² above the band gap of 1.62 eV, of which a film 500 nm thick on a mirror, with no reflection at its front, absorbs 23.3. With only the radiative loss of a perfect absorber with that gap, a film's efficiency would be 28.3%. That is as uncertain as the absorption near the edge.", "The shift exceeds the gap that it corrects, so the strength of the absorption near the edge is uncertain. Where that absorption is strong, the index is uncertain too, even at long wavelengths. In a magnet one shift for all transitions is crude, and those within an ion's own shell, which colour many such crystals, are missing. Its magnetic order, with its orbitals, has less symmetry than the given structure, and so adds to any difference between polarisations. Domains, or warmth, would average that part out. If p, d or f levels of Ir form a band edge, spin–orbit coupling mixes them, which can brighten a weak or forbidden transition, though not one that parity forbids.", "HSE06 can hold up moments and open a false gap in a compound of a 4d or 5d metal that is really a metal, as many ruthenates and molybdates are.", "The remaining notes are on the crystal's structure and ground state.", "Without a U, the gap in r²SCAN of a compound with moments on an open d shell can be several times too narrow."]}, "run_times": {"this_property": ["HSE06 single point with band energies (22 atoms, 3×3×3 k-mesh, bands at 1 k-point, spin-polarised): 6.1 min on 16 vCPUs (Intel Xeon).", "r²SCAN single point with independent-particle optics, 2 runs (22 atoms, 288 k-points, spin-polarised): 6.5 min (1 k-point for the optics, 66 empty bands) and 40 min (106 empty bands) on 16 vCPUs.", "Together these used 14 vCPU-hours."]}}